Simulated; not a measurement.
{"formula": "NdFe4Al8", "space_group": "I4/mmm", "property": "orbital make-up of the electronic states", "method": {"name": "r²SCAN, with Löwdin's projections of the states", "program": "our DFT code", "known_error": "In our tests on 61 crystals, our DFT code and VASP agreed within 0.05 eV on a centre and 1 point on a share nine times in ten, but another choice of orbitals often changes a share by 10 to 60% of itself, and typically moves a centre by 0.1 eV, or by 0.3 for an early metal's d and 0.7 for a metal's p."}, "notes": ["Our DFT code projects the states on free atoms' orbitals, made orthogonal by Löwdin's method, and our own script averages over energy, so counts and shares are approximate.", "A shell's centre is the mean energy of the middle 80% of its filled states, over all its element's atoms, and its marks are the means around their 10% and 90% points. Its count includes its share of the bonds, so a formally empty shell has one too.", "Energies are from the Fermi level, and states are counted down to −12 eV, or −17 for Nd 5d and Al 3p. A shell may have gaps between its marks, so its centre is a mean and needn't be a level. Weight in a distant band can pull a mark far out, and the centre too.", "Densities of states are of both spins, and are converged to about 5%, except beside narrow peaks and in dips. Those at the Fermi level are averaged over about 0.1 eV, so beside a steep edge they take in its tail.", "The rest of the states lies in shells that aren't named, such as most elements' outer s, or in no orbital, as between the atoms. Most metals' empty p shells aren't projected on, so their neighbours' counts and shares take in part of that weight.", "The d shell of Nd is wide enough to take in part of the neighbours' states, so its weight in the filled states and at the Fermi level can be too high.", "The remaining notes are on the crystal's structure and ground state.", "Nd is calculated as trivalent, with its 4f electrons held in the core, so their moment and levels are left out. Its PAW file is pslibrary's, regenerated with an added f projector that was set by agreement with VASP.", "r²SCAN can give a metal moments that are too large, or that the real one lacks, and can choose the wrong order."], "caution": "The crystal's structure or ground state is in some doubt; see the notes after the results.", "structure": {"cell": {"a": 8.807, "c": 5.01}, "sites": [["Nd", "2a", 0, 0, 0], ["Fe", "8f", 0.25, 0.25, 0.25], ["Al", "8i", 0.3437, 0, 0], ["Al", "8j", 0.2745, 0.5, 0]], "relaxed_in": "r²SCAN", "starting_structure": "a calculated one from the Materials Project"}, "values": {"filled_shells": {"Nd 5d": {"electrons_per_atom": 2.7, "centre_eV": -2.63, "lower_mark_eV": -6.2, "upper_mark_eV": -0.6}, "Fe 3d": {"electrons_per_atom": 6.9, "centre_eV": -2.29, "lower_mark_eV": -4.1, "upper_mark_eV": -0.7}, "Al 3p": {"electrons_per_atom": 2.2, "centre_eV": -3.75, "lower_mark_eV": -7.8, "upper_mark_eV": -1.0}}, "states_at_the_fermi_level_per_eV_per_atom": 0.53, "mean_states_per_eV_per_atom_in_ranges_from_the_fermi_level": {"−1.5 to 0 eV": 0.61, "−0.3 to 0 eV": 0.52, "0 to 0.3 eV": 0.51, "0 to 1.5 eV": 0.46}, "shares_at_the_fermi_level_percent": {"Fe 3d": 59, "Al 3p": 23, "Nd 5d": 9, "the rest": 9}, "states_at_the_fermi_level_per_eV_per_atom_of_its_element": {"Nd 5d": 0.59, "Fe 3d": 1.01, "Al 3p": 0.2}}, "ground_state": {"method": "r²SCAN", "program": "our DFT code", "energy_above_hull_meV_per_atom": 0, "magnetic_order_without_4f_moments": "ferromagnetic", "kind_of_order_is_decided_in_this_method": false}, "notes_on_the_results": {"notes": ["Within 1.5 eV of the Fermi level the density of states, per eV and atom and averaged over about 0.1 eV, is highest (0.85) at the lower end of that range. Within 1.5 eV of the Fermi level it is lowest (0.35) at −0.55 eV.", "The remaining notes are on the crystal's structure and ground state.", "The magnetic order is undecided, since the lowest states are too close to rank with confidence."]}, "run_times": {"this_property": ["Our DFT code, r²SCAN single point with density of states (13 atoms, 8×8×8 k-mesh, 15×15×15 k-mesh for the density of states, spin-polarised): 49 s on 16 vCPUs (AMD EPYC)."]}}